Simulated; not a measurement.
{"series": "Knocking Si, kicked with any ligands of its own, off bare Si(100), with buckled dimers (p(2×2)), along the normal, after a modification (added H)", "what_changes": "the coverage, and with it the site", "about": "These values are gathered from the members' own records, and the series may have further members that aren't given here. A pair of members is compared in the methods that have both. The methods disagree on it if two put it in opposite orders, each by more than any stated margin, and it's otherwise too close to tell if one is within that margin. Signs are counted likewise. A percentage is null where the mean size is within the margin. Agreement between methods doesn't show that they're right.", "quantities": [{"quantity": "the least kick that takes it off, in eV", "methods_and_checks": ["Molecular dynamics in r²SCAN in VASP, on few k-points, with each threshold found to within 3%. Where surfaces are compared, each has one site, chosen for its few bonds to the host, and beside a foreign atom if any is. It needn't be the easiest site. A group's atoms all get the same velocity, and the threshold for a recoil of just one of them could be quite different. A sample was searched again in other functionals. Three thresholds in r²SCAN were checked against electron-beam damage. A threshold's largest part is the energy to free an atom, which was checked by 24 elements' cohesive energies, without zero-point or spin–orbit terms. In r²SCAN those are a mean of 0.36 eV (6%) off, and the differences between elements 0.51 eV (25%), of which 94% have the right sign. The three thresholds meet the marks that were set beforehand, but those differences miss theirs, of 20%, so a comparison between elemental solids is rough."], "members": [{"member": "none: Si from atom 49, with 3 bonds to Si", "note": "After a weaker kick it comes back while moving fast sideways, and might then bounce off.", "r²SCAN": 8.03}, {"member": "2 in the cell, or 1.7 per nm²: SiH from atom 65, with 3 bonds to Si", "note": "After a weaker kick it comes back while moving fast sideways, and might then bounce off.", "r²SCAN": 9.1}, {"member": "4 in the cell, or 3.4 per nm²: SiH from atom 65, with 3 bonds to Si", "note": "After a weaker kick it comes back while moving fast sideways, and might then bounce off.", "r²SCAN": 9.47}, {"member": "6 in the cell, or 5.1 per nm²: SiH from atom 64, with 3 bonds to Si", "note": "After a weaker kick it comes back while moving fast sideways, and might then bounce off.", "r²SCAN": 9.52}, {"member": "8 in the cell, or 6.8 per nm²: SiH from atom 64, with 3 bonds to Si", "r²SCAN": 9.38}, {"member": "10 in the cell, or 8.5 per nm²: SiH₂ from atom 64, with 2 bonds to Si", "r²SCAN": 6.14}, {"member": "12 in the cell, or 10.2 per nm²: SiH₂ from atom 64, with 2 bonds to Si", "r²SCAN": 6.41}, {"member": "16 in the cell, or 13.5 per nm²: SiH₃ from atom 66, with 1 bond to Si", "r²SCAN": 3.76}]}, {"quantity": "the frozen removal energy, in eV", "methods_and_checks": ["In VASP, on few k-points. The energy to take the kicked atoms far away with every atom frozen, theirs and the slab's, as single points on the r²SCAN structure. The slab and the free atoms are each neutral, and each the lowest that a few starting spins led to. The other methods start from r²SCAN's electronic states, and only rVV10 has long-range dispersion. Nothing relaxes, so it's more than a desorption energy. It can't be measured."], "members": [{"member": "none: Si from atom 49, with 3 bonds to Si", "r²SCAN": 6.34, "r²SCAN+rVV10": 6.47, "PBEsol": 6.44, "RPBE": 5.76, "HSE06": 6.47}, {"member": "2 in the cell, or 1.7 per nm²: SiH from atom 65, with 3 bonds to Si", "r²SCAN": 6.89, "r²SCAN+rVV10": 7.04, "PBEsol": 6.86, "RPBE": 6.14, "HSE06": 7.08}, {"member": "4 in the cell, or 3.4 per nm²: SiH from atom 65, with 3 bonds to Si", "r²SCAN": 6.95, "r²SCAN+rVV10": 7.1, "PBEsol": 6.98, "RPBE": 6.24, "HSE06": 7.05}, {"member": "6 in the cell, or 5.1 per nm²: SiH from atom 64, with 3 bonds to Si", "r²SCAN": 6.97, "r²SCAN+rVV10": 7.13, "PBEsol": 7.03, "RPBE": 6.28, "HSE06": 7.07}, {"member": "8 in the cell, or 6.8 per nm²: SiH from atom 64, with 3 bonds to Si", "r²SCAN": 7.1, "r²SCAN+rVV10": 7.25, "PBEsol": 7.16, "RPBE": 6.42, "HSE06": 7.18}, {"member": "10 in the cell, or 8.5 per nm²: SiH₂ from atom 64, with 2 bonds to Si", "r²SCAN": 5.08, "r²SCAN+rVV10": 5.27, "PBEsol": 5.06, "RPBE": 4.37, "HSE06": 5.05}, {"member": "12 in the cell, or 10.2 per nm²: SiH₂ from atom 64, with 2 bonds to Si", "r²SCAN": 5.11, "r²SCAN+rVV10": 5.3, "PBEsol": 5.09, "RPBE": 4.39, "HSE06": 5.07}, {"member": "16 in the cell, or 13.5 per nm²: SiH₃ from atom 66, with 1 bond to Si", "r²SCAN": 2.94, "r²SCAN+rVV10": 3.08, "PBEsol": 3.12, "RPBE": 2.66, "HSE06": 2.98}], "agreement": {"margin": 0.1, "all methods": {"on_each_member's_sign": {"agree": 8, "disagree": 0}, "on_each_pair's_order": {"agree": 23, "disagree": 0, "too_close_to_tell": 5}}, "r²SCAN+rVV10 against r²SCAN": {"on_each_member's_sign": {"agree": 8, "disagree": 0}, "on_each_pair's_order": {"agree": 24, "disagree": 0, "too_close_to_tell": 4}, "mean_difference": 0.157, "mean_absolute_difference_as_percent_of_the_mean_size": 2.7, "mean_absolute_difference_in_changes_between_members_as_percent_of_their_mean_size": 1.6}, "PBEsol against r²SCAN": {"on_each_member's_sign": {"agree": 8, "disagree": 0}, "on_each_pair's_order": {"agree": 24, "disagree": 0, "too_close_to_tell": 4}, "mean_difference": 0.045, "mean_absolute_difference_as_percent_of_the_mean_size": 1.1, "mean_absolute_difference_in_changes_between_members_as_percent_of_their_mean_size": 5.2}, "RPBE against r²SCAN": {"on_each_member's_sign": {"agree": 8, "disagree": 0}, "on_each_pair's_order": {"agree": 24, "disagree": 0, "too_close_to_tell": 4}, "mean_difference": -0.64, "mean_absolute_difference_as_percent_of_the_mean_size": 10.8, "mean_absolute_difference_in_changes_between_members_as_percent_of_their_mean_size": 9.2}, "HSE06 against r²SCAN": {"on_each_member's_sign": {"agree": 8, "disagree": 0}, "on_each_pair's_order": {"agree": 23, "disagree": 0, "too_close_to_tell": 5}, "mean_difference": 0.0713, "mean_absolute_difference_as_percent_of_the_mean_size": 1.5, "mean_absolute_difference_in_changes_between_members_as_percent_of_their_mean_size": 5.8}}}]}